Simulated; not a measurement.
{"material": "amorphous Hf₃₀Nb₂₇Ti₂₃La₂₀ oxide", "nominal_atomic_percent": {"Hf": 9.88, "La": 6.59, "Nb": 8.9, "O": 67.05, "Ti": 7.58}, "how_its_cells_were_made": "The learned potential PET-MAD-S 1.6 cooled 6 melts of about 102 atoms (starting temperature 4100 to 4500 K) at 91 to 99 K/ps, with its pressure corrected to DFT's, to 45% of their starting temperature, and then to 300 K in a few ps. VASP, in r²SCAN+rVV10 without spin, then relaxed each glass's atoms and volume at 0 K. Springs kept the hot anions from pairing. So fast a quench leaves more disorder than a real glass has, and the composition may really crystallise or unmix.", "cell": "Number 4 of 6. One cell's values scatter about the glass's.", "atoms_in_the_cell": {"Hf": 10, "La": 6, "Nb": 10, "O": 70, "Ti": 8}, "structure": {"method": "A learned potential's quench, last relaxed in r²SCAN+rVV10 by our DFT code.", "cubic_cell_side_angstrom": 11.213, "positions_angstrom": {"Hf": [[6.27, 7.18, 0.64], [3.43, 7.27, 4.65], [9.91, 10.95, 2.54], [3.5, 9.55, 2.22], [7.61, 7.75, 9.17], [2.73, 6.14, 1.63], [0.44, 6.86, 9.65], [9.2, 5.06, 9.81], [7.77, 2.84, 7.16], [7.61, 10.81, 7.22]], "La": [[4.5, 10.53, 5.87], [4.71, 10.02, 10.36], [0.14, 3.55, 0.84], [9.4, 5.96, 6.35], [4.33, 2.95, 5.13], [10.73, 0.03, 8.46]], "Nb": [[5.43, 5.78, 6.9], [1.2, 11.21, 0.69], [3.53, 3.0, 0.05], [6.43, 0.46, 2.55], [3.66, 6.66, 9.86], [9.51, 2.84, 3.95], [1.11, 4.54, 4.49], [10.77, 9.55, 5.41], [1.12, 3.97, 8.32], [6.32, 6.09, 3.65]], "O": [[11.03, 5.48, 8.22], [1.32, 4.98, 2.49], [6.79, 7.68, 2.64], [0.16, 10.85, 4.06], [5.53, 1.27, 3.94], [0.01, 2.29, 4.43], [3.31, 8.34, 9.15], [10.72, 7.76, 5.61], [1.71, 6.24, 4.79], [9.49, 7.11, 9.03], [9.21, 9.38, 3.86], [2.48, 4.48, 0.19], [2.31, 2.98, 3.96], [6.13, 4.13, 6.59], [4.45, 6.11, 0.31], [0.91, 10.06, 6.61], [6.93, 0.57, 10.45], [6.93, 2.18, 1.55], [11.06, 3.39, 9.59], [8.82, 1.23, 7.73], [3.97, 1.8, 7.32], [6.55, 2.68, 8.89], [2.2, 1.9, 0.65], [6.59, 5.42, 1.72], [4.07, 9.2, 4.11], [7.89, 6.69, 4.61], [7.51, 8.74, 11.12], [4.32, 6.13, 3.09], [10.51, 4.8, 4.56], [2.64, 10.02, 0.36], [6.46, 1.27, 6.62], [8.73, 1.14, 3.61], [2.45, 7.86, 2.68], [1.08, 1.86, 7.76], [1.31, 0.48, 10.0], [4.21, 1.3, 9.93], [2.98, 10.71, 8.1], [11.14, 1.23, 1.78], [5.7, 10.73, 8.18], [4.15, 3.32, 1.95], [2.07, 5.75, 8.95], [6.17, 4.15, 3.77], [1.32, 4.07, 6.43], [2.78, 0.71, 5.09], [10.71, 5.69, 11.01], [8.49, 3.49, 5.42], [8.17, 10.9, 1.48], [8.57, 3.35, 10.79], [6.98, 9.48, 5.86], [5.49, 7.08, 5.19], [8.62, 4.41, 8.02], [2.67, 3.15, 9.3], [5.54, 3.48, 11.12], [2.05, 7.04, 11.1], [3.92, 5.36, 5.81], [0.67, 8.7, 8.84], [3.14, 8.36, 6.43], [9.48, 10.26, 6.51], [6.61, 10.06, 3.45], [5.56, 7.7, 9.86], [7.01, 6.84, 7.45], [8.14, 9.75, 8.85], [7.59, 6.12, 10.48], [4.8, 8.58, 1.07], [9.52, 3.65, 2.34], [2.26, 0.06, 2.5], [4.61, 5.58, 8.56], [9.84, 11.08, 10.56], [11.2, 9.92, 1.31], [5.01, 11.15, 1.51]], "Ti": [[5.9, 3.69, 1.91], [5.36, 1.36, 8.38], [2.49, 1.3, 8.67], [7.55, 8.71, 4.24], [1.58, 1.14, 3.91], [7.06, 2.43, 10.75], [8.21, 10.49, 10.84], [2.16, 9.11, 7.79]]}}, "density": {"method": "The volume that VASP's r²SCAN+rVV10 gave after the learned potential's quench.", "known_error": "It was 4% from the measured density (root mean square) in 45 oxide glasses and dense films.", "g_per_cm3": 5.95}, "thermal_conductivity": {"method": "Calculated by the harmonic theory of Allen and Feldman, in r²SCAN+rVV10 without spin, by our plane-wave PAW DFT code. That relaxed the cell's atoms again at its volume, to 0.003 eV/Å, and found its force constants by perturbation theory, at 500 eV and Γ. They were interpolated to 4×4×4 wavevectors, with the long-ranged forces of the Born charges. A mode's diffusivity sums its couplings to the others by the heat flux, and we gave that sum's delta function a Gaussian's standard deviation of 1.1 meV, which is four spacings of the lower half of the modes. The modes have Bose–Einstein statistics, and the structure is frozen at every temperature. Anharmonicity, the long free paths of sound waves, any electrons' heat and a film's interfaces are left out.", "known_error": "It usually reads low, and it failed its check on films. For about 55 bulk oxide glasses at room temperature, it gave a median 0.8 of the measured value, and 0.65 to 1.1 for eight in ten. About a quarter of those were measured as diffusivities, which we multiplied by our own heat capacities. For 19 oxide and nitride films the median was 0.8 too, but that range was 0.5 to 1.6, and it predicted the changes between one laboratory's films no better than assuming none. In–Zn and In–Ga–Zn oxides read 0.45 to 0.75, and no oxide of Hf or Zr could be checked. Other temperatures are nearly unchecked, and the cold values can be much lower still, as Si₃N₄'s was at 100 K.", "at_300_k_w_per_m_k": 0.766, "along_x_y_and_z_at_300_k_w_per_m_k": [0.736, 0.763, 0.798], "by_temperature_w_per_m_k": {"100 K": 0.383, "150 K": 0.527, "200 K": 0.633, "250 K": 0.71, "300 K": 0.766, "400 K": 0.837, "500 K": 0.877, "600 K": 0.901}}, "dielectric_response": {"method": "Perturbation theory in r²SCAN+rVV10 by our DFT code, on a shifted 2×2×2 mesh, with the ions' part from the harmonic modes at Γ. One soft mode can dominate that part in a cell.", "known_error": "These weren't themselves checked against measurements. In 356 oxide cells both constants were a median 2% above those of a method in VASP, whose static constant erred by about 25% against measured oxides. That one was 1.6 to 1.8 times too high for five of nine films with much La or Zr, and only 0.4 to 0.6 of the four highest measured constants, those of Nb₂O₅, SrTa₂O₆, LaLuO₃ and a bismuth borate.", "electronic_dielectric_constant": 4.49, "static_dielectric_constant": 24.0, "mean_born_charges_e": {"Hf": 5.15, "La": 4.44, "Nb": 5.77, "O": -2.49, "Ti": 4.8}}, "run_times": ["r²SCAN+rVV10 relaxation, perturbation theory with a field and Allen–Feldman sums in our DFT code (104 atoms): 808 s on 16 vCPUs (AMD EPYC)."]}